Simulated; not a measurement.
{"material": "amorphous Al₇₅Si₁₆Y₉ oxynitride with 39% N", "family": "silicate glasses and oxynitrides", "design": {"base": "Al", "second": "Si", "second_percent": 16, "third": "Y", "third_percent": 9, "fourth": null, "fourth_percent": 0, "nitrogen": 39}, "nominal_atomic_percent": {"Al": 32.3, "N": 22.21, "O": 34.73, "Si": 6.89, "Y": 3.88}, "method": "The learned potential PET-MAD-S 1.6 cooled 6 melts of about 101 atoms (starting temperature 3400 to 4100 K) at 75 to 90 K/ps, with its pressure corrected to DFT's, to 45% of their starting temperature, and then to 300 K in a few ps. r²SCAN+rVV10 then relaxed each glass's atoms and volume at 0 K. Springs kept the hot anions from pairing. So fast a quench leaves more disorder than a real glass has, and the composition may really crystallise or unmix. VASP then calculated the cells in r²SCAN+rVV10 at one k-point, without spin. A cell counts as relaxed if no force is over 0.15 eV/Å. A learned potential proposes how the ions follow a strain or a field, and directions in which it slides are pinned. That can leave one cell's modulus a fifth too high. The moduli are Voigt's averages, an upper bound. Neighbours are counted within 1.32 times the cation's usual distance to its three nearest anions, and their means are over the cations. The mean bond length averages each kind of bond's median. The formation energy is from the elements' crystals and molecules, whose runs had their own cutoff and k-meshes, with no correction. The electrons' responses are plain r²SCAN's. The spectrum is of independent electrons on a finer mesh, with the empty bands raised by HSE06's shift. Tauc's line is fitted where α is 30,000 to 200,000 per cm, and no gap is given where it ends well below the cells' lowest transitions. The index is at 633 nm, from ε∞ in a finite field, with that spectrum's dispersion.", "check_against_measurements": {"summary": "Against measurements on dense films and bulk glasses of oxides and oxynitrides, this method's mean error, and its root-mean-square error in a change, were: density 1% low and 5% (45 cases); Young's modulus 18% low and 21% (29 cases); index 1% high and 3% (34 cases); dielectric constant κ 3% low and 37% (76 cases); Tauc gap 13% low and 23% (31 cases, and 1 with no value). Over amorphous materials of all sorts, they were 1% high and 2% for 50 bond lengths, and 1% high and 13% for 53 coordination numbers. No formation energy or thermal conductivity was compared.", "properties": {"density": {"bar": "met", "least_change_taken_as_resolved": "12%"}, "Young's modulus": {"bar": "missed, with an error in a change of 21% (23% among films), against a bar of 11% and 64% for predicting no change", "least_change_taken_as_resolved": "26%"}, "refractive index": {"bar": "missed, with an error in a change of 4.1% among films, against a bar of 3.5% and 19% for predicting no change", "least_change_taken_as_resolved": "7%"}, "dielectric constant κ": {"bar": "missed, with an error in a change of 37% (45% among films), against a bar of 15% and 90% for predicting no change", "least_change_taken_as_resolved": "45%"}, "Tauc gap": {"bar": "missed, with an error in a change of 23%, against a bar of 9% and 39% for predicting no change", "least_change_taken_as_resolved": "26%"}, "mean bond length": {"bar": "missed, with an error in a change of 2.7% among films, against a bar of 2% and 22% for predicting no change", "least_change_taken_as_resolved": "4%"}, "mean coordination number": {"bar": "missed, with an error in a change of 13% (15% among films), against a bar of 10% and 69% for predicting no change", "least_change_taken_as_resolved": "17%"}}}, "density_g_per_cm3": {"mean": 3.286, "standard_error": 0.031, "cells": 6}, "youngs_modulus_gpa": {"mean": 173.904, "standard_error": 3.426, "cells": 6}, "refractive_index": {"mean": 1.868, "standard_error": 0.006, "cells": 4}, "static_dielectric_constant": {"mean": 10.019, "standard_error": 0.141, "cells": 4}, "tauc_gap_ev": {"mean": 4.54, "standard_error": 0.079, "cells": 4}, "mean_coordination": {"mean": 4.388, "standard_error": 0.037, "cells": 6}, "mean_bond_length_angstrom": {"mean": 1.886, "standard_error": 0.006, "cells": 6}, "formation_energy_ev_per_atom": {"mean": -2.447, "standard_error": 0.007, "cells": 6}, "reuss_lower_bound_on_youngs_modulus_gpa": 164.694, "neighbours": {"Al": {"N": {"number": 1.759, "median_distance_angstrom": 1.864}, "O": {"number": 2.451, "median_distance_angstrom": 1.814}}, "N": {"Al": {"number": 2.56, "median_distance_angstrom": 1.864}, "Si": {"number": 0.739, "median_distance_angstrom": 1.716}, "Y": {"number": 0.418, "median_distance_angstrom": 2.415}}, "O": {"Al": {"number": 2.276, "median_distance_angstrom": 1.814}, "Si": {"number": 0.333, "median_distance_angstrom": 1.677}, "Y": {"number": 0.452, "median_distance_angstrom": 2.342}}, "Si": {"N": {"number": 2.357, "median_distance_angstrom": 1.716}, "O": {"number": 1.667, "median_distance_angstrom": 1.677}}, "Y": {"N": {"number": 2.435, "median_distance_angstrom": 2.415}, "O": {"number": 4.13, "median_distance_angstrom": 2.342}}}, "spectrum": {"note": "Near and below the gap it includes the defect states that so fast a quench leaves.", "photon_energy_ev": [3.5, 4.0, 4.5, 5.0, 5.5, 6.0, 6.5, 7.0, 7.5], "epsilon_2": [0.004, 0.008, 0.054, 0.143, 0.36, 0.657, 1.152, 1.6, 1.971]}, "notes_on_the_results": {"remarks": ["HSE06's highest filled and lowest empty levels at Γ, which may be a defect's, lie 3.58, 4.03, 3.52, 4.19 eV apart in the cells. It puts the six levels on each side of the gap 0.94 eV further apart, on average, than r²SCAN does.", "Tauc's line is fitted to the cells' mean r²SCAN spectrum of independent electrons, raised by that much, where α is 30,000 to 200,000 cm⁻¹. α first reaches 10,000 cm⁻¹ at 4.70 eV and 100,000 cm⁻¹ at 6.10 eV.", "The cells' own indices are 1.855, 1.860, 1.878, 1.879, and those cells' mean density is 3.302 g/cm³."]}, "run_times": ["melt and quench on the learned potential PET-MAD-S 1.6 (with VASP's single points, to correct its pressure), 6 runs (100 to 102 atoms): 2,641 to 2,952 s each on 4 vCPUs (Intel Xeon).", "r²SCAN+rVV10 relaxation in VASP, 6 runs (100 to 102 atoms): 258 to 448 s each on 16 vCPUs (AMD EPYC, Intel Xeon).", "r²SCAN response to a field in VASP, 4 runs (100 to 102 atoms): 527 to 1,094 s each on 16 vCPUs (AMD EPYC, Intel Xeon).", "r²SCAN+rVV10 force constants in VASP, 4 runs (100 to 102 atoms): 443 to 618 s each on 16 vCPUs (AMD EPYC).", "r²SCAN+rVV10 elastic constants in VASP, 6 runs (100 to 102 atoms): 582 to 890 s each on 16 vCPUs (AMD EPYC, Intel Xeon).", "HSE06 levels in VASP, 4 runs (100 to 102 atoms): 119 to 194 s each on 16 vCPUs (AMD EPYC).", "r²SCAN optical spectrum in VASP, 4 runs (100 to 102 atoms): 435 to 750 s each on 16 vCPUs (AMD EPYC, Intel Xeon)."]}